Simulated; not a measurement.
{"material": "amorphous SiO₂/largely crystalline HfO₂ with an oxide layer of 50% Ge and 50% Tl", "family": "dipole layers between amorphous silica and largely crystalline hafnia", "design": {"dopant": "Tl", "codopant": "Ge", "share": 50}, "added_cations_1e14_per_cm2": {"Ge": 3.63, "Tl": 3.63}, "method": "Learned potentials made this structure. NEP89 quenched the two films, and PET-MAD relaxed them, and then, with every mass set to 25 u, melted the middle of the stack at 5000 K, held it at 3200 K for 4.5 ps, cooled it to 1400 K in 9 ps and then to 100 K, and relaxed it. r²SCAN at 500 eV (PAW, Γ point, dipole correction) then relaxed it for up to 12 steps, towards 0.12 eV/Å. Atoms tagged 0 stayed where the potentials put them, and those tagged 2 moved as one body. The undoped stacks' and crystalline oxides' values were calculated beforehand in the DFT code, with the same PAW files. A threshold shift is the vacuum step of a blank, which is the same stack with a layer of HfO₂, less this stack's.", "check_against_measurements": "This method missed its check: for six elements, differences between mean shifts were 0.32 V off, where 0.25 was allowed and predicting no change gives 0.44. That supports a large change's direction, and not its size. The other quantities are unchecked. No measured shift was compared for Ge. No measured shift was compared for Tl.", "limits": "There is no silicon channel, gate metal or fixed charge, and the layer was put at the interface by hand. The potentials have no explicit long-range electrostatics. PET-MAD's energies favour large dipoles more than r²SCAN's do, so it probably exaggerates differences between layers. The slab's free faces can set its gap. The melt's height is fixed by an assumed volume for each oxide, which the added thickness mostly repeats.", "note": "This is one small glass. Its step scatters from glass to glass by 0.6 to 1.2 V, depending on the layer, so only the mean of many is a prediction. A state's shares are as the DFT code divides it among the atoms, and another division would give other shares.", "zero_of_the_shifts": "The blank only adds HfO₂ to HfO₂, which should shift nothing, yet its vacuum step lies 0.26 ± 0.05 V from that of the stack with no layer, for an unknown cause. So the zero of these shifts is unsure by about that much, and those from the blank were mostly more negative than the measured ones.", "threshold_shift_of_all_cells_V": {"mean": -0.809, "standard_error": 0.084, "cells": 128, "mean_from_the_stack_with_no_layer": -0.544}, "r2SCAN": {"vacuum_step_hafnia_less_silica_eV": -1.537, "slab_gap_eV": 3.512, "highest_filled_state_shares": {"Si": 0.04, "O": 0.91, "Hf": 0.0, "Tl": 0.04, "Ge": 0.0}, "lowest_empty_state_shares": {"Si": 0.01, "O": 0.39, "Hf": 0.08, "Tl": 0.45, "Ge": 0.07}, "threshold_shift_V": -0.258, "largest_force_left_eV_per_angstrom": 0.114, "dopants": {"Ge": {"effective_coordination_number": 4.2, "oxygen_bond_angstrom": 1.79, "share_of_its_oxygens_on_Si": 0.38, "share_of_its_oxygens_on_Hf": 0.62}, "Tl": {"effective_coordination_number": 2.73, "oxygen_bond_angstrom": 2.599, "share_of_its_oxygens_on_Si": 0.27, "share_of_its_oxygens_on_Hf": 0.82}}, "Si_O_Si_bridges": 45, "oxygens_on_one_Si": 7, "O_O_bonds": 0}, "structure_from_the_learned_potentials": {"cell_angstrom": [10.5, 10.5, 29.0], "elements": "Si O O Si O O Si O O O O O O O O O O O Si Si O Si O O O O Si Si O O Si O O Si Si O Si O Si Si O O O O Si Si O O O O O O O Si Si O O O Si Si Si O O Si O O O Si O O O Si O O O O Hf O O O O Hf O O O O Hf O O O O O O Hf O Hf O O Hf O O O O Hf Hf Hf Hf Hf O Hf Hf Hf Hf O Hf Hf Hf O Hf O O O O Hf O Hf O O O O O O O O O O Hf O O Hf O Hf O O O Tl Tl O O O O Tl Ge Ge O Ge Ge O O O Tl O", "tags": "001001101000110110010000100110111011001001111000011011011100100101110101111211211112112222121222212212221121211121221122111221112212122211222112111111111111111111", "positions_angstrom": [[9.808, 4.388, 6.043], [6.827, 3.411, 7.837], [1.267, 9.813, 13.977], [0.954, 9.727, 6.491], [6.502, 7.398, 5.495], [5.075, 6.802, 9.784], [2.872, 4.497, 9.227], [2.878, 5.903, 8.399], [8.574, 7.589, 9.798], [0.759, 0.532, 5.505], [5.803, 4.938, 6.047], [9.678, 7.114, 7.499], [2.695, 1.166, 12.96], [5.508, 1.545, 12.702], [9.866, 4.404, 7.658], [3.111, 8.353, 9.344], [9.512, 6.712, 12.172], [4.779, 7.23, 7.332], [6.358, 0.833, 6.479], [9.176, 0.176, 11.256], [8.28, 4.0, 5.649], [10.03, 7.358, 5.935], [0.396, 3.266, 5.55], [7.738, 0.859, 7.377], [7.041, 5.144, 10.144], [0.888, 8.255, 5.809], [6.811, 3.658, 6.241], [1.513, 0.1, 12.588], [10.003, 4.228, 16.156], [4.859, 0.7, 7.195], [10.353, 4.107, 9.156], [3.328, 7.453, 11.914], [1.515, 5.716, 12.546], [3.263, 0.778, 7.629], [7.378, 3.741, 9.388], [2.928, 5.063, 10.736], [3.914, 7.117, 8.675], [10.159, 9.804, 7.513], [6.432, 1.441, 11.345], [6.037, 6.415, 6.69], [4.265, 3.652, 8.656], [10.432, 5.255, 10.279], [6.495, 2.818, 10.432], [1.448, 3.667, 9.041], [3.263, 5.782, 12.21], [0.844, 1.93, 6.356], [7.196, 6.24, 7.849], [6.655, 10.052, 5.498], [10.175, 5.834, 5.369], [3.777, 2.74, 11.229], [0.992, 7.562, 10.709], [2.39, 1.992, 6.918], [2.222, 9.748, 11.412], [3.957, 2.142, 12.703], [7.415, 8.677, 5.892], [8.788, 9.189, 11.778], [8.949, 3.319, 9.623], [3.183, 1.049, 9.193], [9.21, 0.554, 8.024], [8.287, 7.394, 8.267], [0.425, 6.232, 11.467], [6.299, 2.237, 5.634], [8.869, 8.301, 5.248], [2.425, 8.283, 10.816], [10.222, 1.77, 7.555], [6.914, 7.195, 11.742], [5.503, 0.697, 10.234], [5.963, 6.099, 10.93], [7.6, 8.695, 7.534], [9.144, 0.349, 9.641], [2.43, 9.941, 7.159], [8.433, 7.656, 11.4], [6.209, 2.841, 19.751], [7.899, 0.332, 18.154], [6.212, 5.488, 19.981], [6.215, 9.037, 23.741], [6.108, 4.317, 18.223], [2.731, 5.525, 20.129], [2.717, 9.04, 23.743], [7.886, 3.126, 17.899], [9.639, 8.023, 19.747], [9.575, 9.531, 18.309], [3.895, 3.169, 13.929], [4.462, 6.634, 21.739], [0.388, 0.634, 17.827], [4.389, 5.666, 18.126], [4.46, 2.637, 23.315], [9.713, 6.598, 23.7], [0.963, 9.359, 21.93], [2.713, 3.785, 23.752], [9.635, 5.517, 20.058], [6.211, 1.344, 23.686], [2.672, 9.986, 16.782], [2.714, 10.474, 22.21], [0.956, 1.389, 21.73], [6.215, 10.475, 22.213], [4.459, 1.384, 21.729], [1.069, 8.589, 18.282], [9.715, 10.478, 22.216], [9.715, 9.042, 23.748], [4.385, 3.146, 18.072], [4.464, 9.357, 21.924], [7.964, 1.388, 21.734], [4.465, 7.891, 23.32], [2.747, 4.352, 18.487], [7.946, 1.738, 19.578], [0.961, 2.636, 23.32], [0.893, 1.619, 19.516], [6.208, 3.785, 23.743], [0.926, 6.986, 19.657], [7.92, 6.897, 19.59], [9.629, 4.385, 18.309], [7.966, 7.891, 23.32], [6.211, 8.041, 19.964], [6.212, 5.225, 22.219], [2.712, 5.226, 22.225], [4.471, 6.948, 19.665], [1.087, 3.1, 17.903], [0.964, 7.893, 23.325], [9.712, 1.346, 23.69], [7.962, 5.61, 18.001], [2.69, 0.203, 19.682], [2.733, 8.028, 19.918], [9.714, 5.228, 22.226], [7.967, 6.637, 21.738], [0.938, 10.432, 15.908], [9.739, 0.274, 20.074], [6.239, 0.293, 20.16], [7.964, 4.111, 21.933], [7.968, 9.36, 21.927], [0.946, 5.606, 18.203], [2.714, 6.598, 23.696], [2.596, 4.247, 16.142], [2.709, 1.343, 23.681], [0.963, 4.112, 21.938], [6.217, 6.595, 23.69], [6.236, 9.554, 18.578], [9.844, 9.328, 16.256], [4.459, 4.108, 21.928], [7.962, 2.639, 23.32], [9.711, 3.788, 23.752], [4.484, 1.716, 19.561], [9.724, 2.835, 19.673], [0.96, 6.639, 21.742], [5.544, 4.437, 15.949], [4.572, 0.955, 15.779], [3.992, 8.264, 14.253], [7.809, 8.32, 17.994], [7.916, 1.062, 11.817], [3.547, 5.814, 13.981], [0.079, 0.639, 11.96], [8.006, 2.644, 15.425], [1.013, 3.357, 16.118], [4.065, 4.504, 15.05], [4.972, 5.449, 12.023], [4.451, 2.138, 9.727], [2.742, 9.291, 18.498], [4.406, 8.541, 18.209], [2.642, 2.764, 19.838], [4.991, 0.57, 18.014], [8.727, 7.183, 15.516], [0.963, 1.87, 15.269]]}, "structure_after_r2SCAN": {"cell_angstrom": [10.5, 10.5, 29.0], "elements": "Si O O Si O O Si O O O O O O O O O O O Si Si O Si O O O O Si Si O O Si O O Si Si O Si O Si Si O O O O Si Si O O O O O O O Si Si O O O Si Si Si O O Si O O O Si O O O Si O O O O Hf O O O O Hf O O O O Hf O O O O O O Hf O Hf O O Hf O O O O Hf Hf Hf Hf Hf O Hf Hf Hf Hf O Hf Hf Hf O Hf O O O O Hf O Hf O O O O O O O O O O Hf O O Hf O Hf O O O Tl Tl O O O O Tl Ge Ge O Ge Ge O O O Tl O", "tags": "001001101000110110010000100110111011001001111000011011011100100101110101111211211112112222121222212212221121211121221122111221112212122211222112111111111111111111", "positions_angstrom": [[9.808, 4.388, 6.043], [6.827, 3.411, 7.837], [1.116, 9.795, 13.802], [0.954, 9.727, 6.491], [6.502, 7.398, 5.495], [5.07, 6.821, 9.782], [2.869, 4.502, 9.233], [2.878, 5.903, 8.399], [8.562, 7.602, 9.794], [0.759, 0.532, 5.505], [5.803, 4.938, 6.047], [9.678, 7.114, 7.499], [2.583, 1.182, 12.865], [5.383, 1.609, 12.658], [9.866, 4.404, 7.658], [3.096, 8.365, 9.292], [9.483, 6.74, 12.152], [4.779, 7.23, 7.332], [6.358, 0.833, 6.479], [9.088, 0.206, 11.234], [8.28, 4.0, 5.649], [10.03, 7.358, 5.935], [0.396, 3.266, 5.55], [7.738, 0.859, 7.377], [7.024, 5.158, 10.159], [0.888, 8.255, 5.809], [6.811, 3.658, 6.241], [1.408, 0.134, 12.455], [9.572, 4.306, 15.832], [4.859, 0.7, 7.195], [10.342, 4.105, 9.156], [3.261, 7.532, 11.857], [1.472, 5.753, 12.489], [3.263, 0.778, 7.629], [7.363, 3.756, 9.393], [2.926, 5.092, 10.726], [3.914, 7.117, 8.675], [10.159, 9.804, 7.513], [6.361, 1.478, 11.336], [6.037, 6.415, 6.69], [4.265, 3.652, 8.656], [10.38, 5.268, 10.259], [6.466, 2.848, 10.435], [1.439, 3.674, 9.057], [3.218, 5.87, 12.172], [0.844, 1.93, 6.356], [7.196, 6.24, 7.849], [6.655, 10.052, 5.498], [10.175, 5.834, 5.369], [3.678, 2.739, 11.115], [0.942, 7.572, 10.629], [2.39, 1.992, 6.918], [2.105, 9.805, 11.264], [3.82, 2.185, 12.598], [7.415, 8.677, 5.892], [8.748, 9.215, 11.771], [8.932, 3.32, 9.623], [3.158, 1.03, 9.185], [9.21, 0.554, 8.024], [8.287, 7.394, 8.267], [0.38, 6.263, 11.424], [6.299, 2.237, 5.634], [8.869, 8.301, 5.248], [2.361, 8.322, 10.736], [10.222, 1.77, 7.555], [6.891, 7.223, 11.737], [5.492, 0.711, 10.195], [5.942, 6.12, 10.939], [7.6, 8.695, 7.534], [9.065, 0.353, 9.626], [2.43, 9.941, 7.159], [8.405, 7.682, 11.389], [5.735, 2.899, 19.453], [7.409, 0.392, 17.832], [5.722, 5.571, 19.666], [5.718, 9.121, 23.416], [5.657, 4.361, 17.939], [2.246, 5.606, 19.805], [2.22, 9.124, 23.418], [7.419, 3.181, 17.596], [9.149, 8.096, 19.412], [9.084, 9.603, 17.981], [3.646, 3.329, 13.694], [3.965, 6.718, 21.414], [-0.089, 0.696, 17.518], [3.899, 5.726, 17.797], [3.963, 2.72, 22.99], [9.216, 6.682, 23.375], [0.467, 9.443, 21.605], [2.217, 3.869, 23.428], [9.147, 5.593, 19.726], [5.714, 1.427, 23.361], [2.219, 10.087, 16.53], [2.217, 10.558, 21.885], [0.459, 1.472, 21.405], [5.719, 10.558, 21.888], [3.963, 1.468, 21.404], [0.591, 8.652, 17.964], [9.218, 10.562, 21.891], [9.218, 9.126, 23.423], [3.904, 3.2, 17.779], [3.968, 9.441, 21.599], [7.467, 1.471, 21.409], [3.968, 7.974, 22.995], [2.267, 4.413, 18.185], [7.477, 1.801, 19.254], [0.464, 2.72, 22.995], [0.41, 1.696, 19.205], [5.712, 3.869, 23.418], [0.438, 7.052, 19.332], [7.438, 6.962, 19.265], [9.149, 4.447, 17.977], [7.47, 7.974, 22.995], [5.73, 8.11, 19.651], [5.715, 5.309, 21.894], [2.215, 5.31, 21.9], [3.983, 7.008, 19.339], [0.631, 3.148, 17.573], [0.467, 7.976, 23.0], [9.215, 1.43, 23.366], [7.49, 5.674, 17.676], [2.193, 0.27, 19.396], [2.244, 8.1, 19.624], [9.217, 5.312, 21.901], [7.47, 6.72, 21.413], [0.494, 10.494, 15.639], [9.24, 0.355, 19.746], [5.765, 0.363, 19.847], [7.468, 4.194, 21.608], [7.471, 9.443, 21.602], [0.47, 5.667, 17.885], [2.217, 6.681, 23.371], [2.18, 4.288, 15.858], [2.213, 1.427, 23.356], [0.466, 4.196, 21.613], [5.72, 6.678, 23.366], [5.754, 9.612, 18.282], [9.375, 9.402, 15.927], [3.962, 4.191, 21.603], [7.465, 2.723, 22.995], [9.214, 3.871, 23.427], [3.996, 1.793, 19.27], [9.258, 2.915, 19.347], [0.463, 6.723, 21.417], [5.226, 4.433, 15.788], [4.105, 1.088, 15.581], [3.637, 8.438, 14.281], [7.32, 8.374, 17.657], [7.826, 1.062, 11.827], [3.442, 5.965, 13.919], [-0.01, 0.728, 11.87], [7.426, 2.968, 14.992], [0.567, 3.417, 15.796], [3.733, 4.567, 14.916], [4.932, 5.504, 12.031], [4.432, 2.126, 9.672], [2.26, 9.359, 18.215], [3.918, 8.592, 17.907], [2.148, 2.841, 19.542], [4.487, 0.613, 17.754], [8.14, 7.324, 15.279], [0.548, 1.918, 14.964]]}, "run_times": ["melt and quench of 2 cells with the learned potential PET-MAD, 64 runs (162 atoms): 2,270 to 5,699 s each on 4 vCPUs (AMD EPYC, Intel Xeon).", "r²SCAN relaxation, 128 runs (162 atoms): 89 to 699 s each on 16 vCPUs (AMD EPYC, Intel Xeon).", "HSE06 single point, 4 runs (162 atoms): 408 to 1,136 s each on 16 vCPUs (AMD EPYC, Intel Xeon)."]}